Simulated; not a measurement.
{"formula": "Zr3Pd2", "space_group": "P4/mbm", "property": "Bader charges", "method": {"name": "r²SCAN, with Bader's analysis of the density", "program": "our DFT code", "known_error": "In our tests on over 100 crystals, our DFT code's and VASP's mean charges of an element differed by 0.01 e in the median, and by about 0.3 e at most, in perchlorates, where our DFT code's match a calculation with all the electrons."}, "notes": ["Sites are numbered by element in the order of the structure's list, and are given only where an element's atoms differ by 0.05 e or more.", "A Bader charge is not an oxidation state: in a salt it's usually smaller, and in an alloy it also counts how the atoms share the space.", "Our own script averages the atoms' charges, and gives any maximum of the density on a bond between two like atoms of a non-metal or metalloid to those atoms.", "Electrons between the atoms, as in an electride, count as an atom's unless the density has a maximum there."], "values": {"mean_charges_e": {"Zr": 1.19, "Pd": -1.79}, "charges_of_unlike_sites_e": {"Zr1": 0.77, "Zr2": 1.41}, "mean_basin_volumes_Å3": {"Zr": 17.0, "Pd": 24.0}}, "structure": {"cell": {"a": 7.707, "c": 3.335}, "sites": [["Zr", "2a", 0, 0, 0], ["Zr", "4h", 0.1702, 0.6702, 0.5], ["Pd", "4g", 0.3726, 0.8726, 0]], "relaxed_in": "r²SCAN", "starting_structure": "a calculated one from the Alexandria database"}, "ground_state": {"method": "r²SCAN", "program": "our DFT code", "energy_above_hull_meV_per_atom": 55, "magnetic_order": "none"}, "run_times": {"this_property": ["Our DFT code, r²SCAN single point with Bader charges (10 atoms, 450 k-points): 27 s on 4 vCPUs (AMD EPYC)."]}}